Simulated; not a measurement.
{"formula": "Fe2MnSi", "space_group": "P4/mmm", "property": "magnetic ground state among collinear orders", "method": {"name": "r²SCAN", "program": "dft", "known_error": "On metals of V to Ni other than oxides and halides in our tests, it told rightly whether a magnet has a net moment or is an antiferromagnet in 82 of 96, made strong magnets' net moments 14% too large on average, and gave moments to 13 of 22 that have no magnetic order. Its competing phases and elements may have used any of our builds. Put on one zero, their energies agreed within 0.13 meV per atom in nine of ten, but about one magnetic run in fifty ended in another state."}, "notes": ["The moments are spins alone, and a site's is that within a sphere whose radius is about 0.4 of its atom's shortest bond.", "Moments that are too large can reverse the polarisation's sign, as they do in iron.", "r²SCAN puts the magnetic metals Cr, Fe and Co too low in energy beside many of their compounds, so one that has been made can seem unstable, most of all where that element is among its competing phases.", "In our tests r²SCAN made most magnetic metals' net moments too large, a few by over half. A weak moment can be several times too large, and even a large one may not be real."], "caution": "Some of these results are doubtful; see the notes after them.", "structure": {"cell": {"a": 3.536, "c": 3.724}, "sites": [["Fe", "2e", 0, 0.5, 0.5], ["Mn", "1a", 0, 0, 0], ["Si", "1c", 0.5, 0.5, 0]], "relaxed_in": "r²SCAN", "starting_structure": "a calculated one from the Alexandria database"}, "values": {"magnetic_order": "ferromagnetic", "kind_of_order_is_decided_in_this_method": true, "net_moment_μB_per_formula_unit": 7.22, "magnetisation_T": 1.81, "site_moments_μB": {"Fe": 2.44, "Mn": 2.7, "Si": -0.2}, "spin_polarisation_at_fermi_level_percent": -25, "list_of_orders": [{"order": "parallel spins", "energy_meV_per_magnetic_atom": 0}, {"order": "spins opposed in none of the Fe–Fe pairs at 2.50 Å, half of the Fe–Mn pairs at 2.57 Å and all of the Fe–Fe pairs at 3.73 Å", "energy_meV_per_magnetic_atom": 64}, {"order": "Fe opposed to Mn (spins opposed in none of the Fe–Fe pairs at 2.50 Å, all of the Fe–Mn pairs at 2.57 Å and none of the Fe–Fe pairs at 3.73 Å)", "energy_meV_per_magnetic_atom": 147}, {"order": "spins opposed in all of the Fe–Fe pairs at 2.50 Å, half of the Fe–Mn pairs at 2.57 Å and none of the Fe–Fe pairs at 3.73 Å", "energy_meV_per_magnetic_atom": 240}]}, "measured": ["Measured on Fe2MnSi (L2_1 full Heusler, Fm-3m): ordered moment 2.3 μB (for Mn, neutron diffraction).", "Measured on Fe2MnSi (L2_1, Fm-3m): saturation moment per atom 0.6 μB (5 K, bulk, prepared at 900 C).", "Measured on Fe2MnSi (L21, Fm-3m): saturation moment per atom 0.44 μB (spontaneous magnetisation at 4.2 or 5 K).", "Measured on Fe2MnSi (L2_1, Fm-3m): saturation moment per atom 0.583 μB.", "Measured on MnFe2Si (Fm-3m): saturation moment per atom 0.625 μB (isothermal magnetization at 100 K).", "Measured on MnFe2Si (Fm-3m): saturation moment per atom 0.525 μB (magnetization)."], "ground_state": {"method": "r²SCAN", "program": "dft", "energy_above_hull_meV_per_atom": 41}, "notes_on_the_results": {"notes": ["By their coarse meshes of k-points, the list's energies can be several meV off.", "The polarisation is averaged over about 0.1 eV, and is negative since it favours the minority spin.", "This is the lowest state found from 15 collinear starts. The list's distances and energies, per Fe or Mn atom, are from rougher runs with fewer k-points, on the structure relaxed from parallel spins. With the two compared states relaxed and with the full k-points, the best other state lies 58 meV per Fe or Mn atom higher. The list leaves out further states, from +156 up."]}}